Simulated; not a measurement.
{"formula": "MgCr2F12", "space_group": "P-1", "property": "relaxed structure and formation energy", "method": {"name": "r²SCAN+U+rVV10 (U = 1 eV on Cr)", "program": "dft", "known_error": "On oxides and halides with a U in our tests, it missed measured formation enthalpies by 0.03 eV per atom and volumes by 2% on average; but in 131 F-rich crystals, r²SCAN+rVV10, mostly without a U, made every volume smaller than the measured one, by 6% on average. Its competing phases and elements may have used any of our builds. Put on one zero, their energies agreed within 0.13 meV per atom in nine of ten, but about one magnetic run in fifty ended in another state."}, "notes": ["The hull is built from a list of measured and predicted phases of these elements, in the same method. Most of those were relaxed by a learned potential and then loosely by DFT, which in a few left the potential's cell as it was.", "The energies of the metals with a U, and of O₂, F₂ and Cl₂, each have a shift that is fitted to measured formation enthalpies.", "In our tests on fluorides of Cr and Co, the method favoured the metal's higher valence by about 0.2 eV per metal atom, which bears on the energy above the hull.", "A label such as F1 counts that element's sites, in the structure's order.", "The formation energy is relative to hcp Mg, Cr's fitted energy and F₂'s fitted energy.", "Our list of phases has no other structure of this formula, so none was compared.", "In our tests on five chlorides and bromides, the gap in r²SCAN with a U was up to 1.5 eV too narrow. We have tested no fluoride, whose gap may be several eV too narrow.", "r²SCAN+U+rVV10 can choose the wrong magnetic order, or give one to a crystal that really has none."], "caution": "Some of these results are doubtful; see the notes after them.", "structure": {"cell": {"a": 4.826, "b": 5.137, "c": 8.363, "alpha": 74.29, "beta": 89.72, "gamma": 63.17}, "sites": [["Mg", "1a", 0, 0, 0], ["Cr", "2i", 0.2661, 0.5094, 0.7357], ["F", "2i", 0.0092, 0.7369, 0.8632], ["F", "2i", 0.0072, 0.2719, 0.4403], ["F", "2i", 0.072, 0.2725, 0.8034], ["F", "2i", 0.4337, 0.7437, 0.7068], ["F", "2i", 0.4533, 0.7403, 0.0701], ["F", "2i", 0.5025, 0.2625, 0.6337]], "relaxed_in": "r²SCAN+U+rVV10 (U = 1 eV on Cr)", "before_relaxation": {"source": "a calculated one from the Materials Project", "space_group": "P-1", "cell": {"a": 4.904, "b": 5.206, "c": 8.512, "alpha": 73.84, "beta": 89.86, "gamma": 62.39}, "sites": [["Mg", "1a", 0, 0, 0], ["Cr", "2i", 0.2562, 0.5093, 0.739], ["F", "2i", 0.0169, 0.7362, 0.867], ["F", "2i", 0.0348, 0.2694, 0.4271], ["F", "2i", 0.0739, 0.2662, 0.8059], ["F", "2i", 0.4282, 0.7379, 0.7003], ["F", "2i", 0.4542, 0.7403, 0.0721], ["F", "2i", 0.4973, 0.268, 0.6372]]}}, "values": {"formation_energy_eV_per_atom": -2.603, "energy_above_hull_meV_per_atom": 0, "band_gap_eV": 0.8, "gap_is_direct": false, "least_direct_gap_eV": 0.88, "density_g_per_cm3": 3.35, "volume_Å3_per_atom": 11.76, "magnetic_order": "ferromagnetic", "kind_of_order_is_decided_in_this_method": false, "net_moment_μB_per_formula_unit": 2.0, "dimensions_of_bonding": 2, "is_polar": false, "nearest_neighbours_Å": {"Cr–F": 1.7, "Mg–F": 1.97}, "neighbours": {"Mg": "6 F (2 at 1.97, 2 at 1.98 and 2 at 1.99 Å) [MgF₆ octahedron]", "Cr": "6 F at 1.70 to 1.86 Å [CrF₆ octahedron, angles 84 to 99°]", "F1, F3 and F5": "1 Cr at 1.82 to 1.86 Å and 1 Mg at 1.97 to 1.99 Å", "F2, F4 and F6": "1 Cr at 1.70 to 1.72 Å"}, "shortest_distances_of_other_pairs_Å": {"Mg–Cr": 3.59}, "lowest_mixture_of_other_formulas": [{"formula": "CrF5", "space_group": "Pbcm", "share_of_atoms": 0.8, "formation_energy_eV_per_atom": -2.287, "structure_is_from": "the Materials Project"}, {"formula": "MgF2", "space_group": "P4_2/mnm", "share_of_atoms": 0.2, "formation_energy_eV_per_atom": -3.853, "structure_is_from": "the Materials Project"}], "energy_above_that_mixture_meV_per_atom": -3}, "notes_on_the_results": {"notes": ["DFT reaches this structure both by itself and after a learned potential has taken the relaxation's first steps. No distortion of lower symmetry was looked for, except any that an order of spins or orbitals brings, so the crystal may be unstable against one.", "Through its 6 F, Mg shares corners with 6 Cr. Through its 6 F, Cr shares corners with 3 Mg.", "The strongest bonds, judged by their lengths, form layers, and the shortest contact between those is F–F at 2.73 Å.", "The magnetic order is undecided, since the lowest states are too close to rank with confidence.", "The gap depends on the order: in r²SCAN+U+rVV10 and on the same k-points, another state, with opposed spins and no net moment, has a gap that is 0.06 eV wider.", "Occupations of the d shells' natural orbitals, out of 1 for each spin, with U = 1 eV on Cr: Cr, majority 0.96, 0.40 × 2, 0.36, 0.33 and minority 0.35 × 2, 0.28, 0.27, 0.21.", "The electrons with a U may settle in several states, and this is the lowest that a search found in this cell.", "The band gap is indirect, from a point near k = (−0.36, 0.25, 0.33) to Γ. Both edges of the gap belong to the majority spin. The least direct gap within one spin lies at a point near k = (0.54, 0.16, −0.48). Here k is in the reciprocal axes of the conventional cell."]}, "run_times": {"relaxation_and_ground_state": ["The learned potential PET-OMat, first guess at the structure, which DFT may not use (15 atoms): 14 s on 4 vCPUs (AMD EPYC).", "r²SCAN+U+rVV10 single point, 25 runs: from 5 s (15 atoms, 32 k-points, spin-polarised, light settings) to 29 s (15 atoms, 256 k-points, spin-polarised) on 16 vCPUs, summing to 6.7 min.", "r²SCAN+U+rVV10 single point, 4 runs (15 atoms, spin-polarised): from 9 s (32 k-points, light settings) to 82 s (256 k-points) on 4 vCPUs, summing to 2.0 min.", "r²SCAN+U+rVV10 search for the lowest filling of the orbitals, 2 runs (15 atoms, 18 k-points, spin-polarised, light settings): 3.7 to 4.7 min each on 4 vCPUs (Intel Xeon).", "r²SCAN+U+rVV10 search for the lowest filling of the orbitals (15 atoms, 18 k-points, spin-polarised, light settings): 3 s on one H100 GPU.", "r²SCAN+U+rVV10 relaxation (15 atoms, 108 k-points, spin-polarised, 12 steps): 8 s on one H100 GPU.", "r²SCAN+U+rVV10 relaxation, 3 runs (spin-polarised, 2 steps): from 15 s (15 atoms, 224 k-points) to 55 s (30 atoms, 112 k-points) on 16 vCPUs (AMD EPYC), summing to 86 s.", "r²SCAN+U+rVV10 relaxation (15 atoms, 60 k-points, spin-polarised, 12 steps): 46 s on 4 vCPUs (AMD EPYC 9R45).", "r²SCAN+U+rVV10 single point with band energies (15 atoms, 224 k-points, bands at 381 k-points, spin-polarised): 4 s on one H100 GPU.", "r²SCAN+U+rVV10 single point with band energies (15 atoms, 224 k-points, bands at 37 k-points, spin-polarised): 13 s on 16 vCPUs (AMD EPYC).", "Together these used 3.0 vCPU-hours and 15 s of an H100."]}}